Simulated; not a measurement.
{"formula": "V5Cr4Fe", "space_group": "P4/mmm", "property": "optical response and colour of a metal", "method": {"name": "r²SCAN", "program": "dft", "known_error": "In our tests on 21 metals, its reflectance near 633 nm missed the measured one by 4 percentage points in the median, but by 19 to 28 in copper, TiN and AuAl₂, and in an earlier test by 38 in VN."}, "notes": ["The spectrum is that of independent particles, without local fields or spin–orbit coupling. The free electrons' damping isn't calculated, but taken as 0.1 eV. The transitions between bands are smeared by 0.1 eV, and their lifetimes, which would smooth peaks and dips, are left out.", "A reflectance is a flat surface's at normal incidence, and the colour is that of its mirror reflection in daylight. They and ε are means over polarisations. The film is free-standing and has that mean ε, and the sunlight is AM1.5G. The sphere is far smaller than the wavelength, and a value for a range is a mean over photon energy. The dip is the lowest clear local minimum from 390 to 750 nm, and its place is only rough.", "These are the figures of the magnetic order that is given, and can change much with that order. The plasma energy and colour can be far off if the moments are false.", "The lowest plasmon is taken as the first energy at which ε₁ rises through zero with an ε₂ under 2, or under 5 if that zero is sharp. The strongest peak of energy loss can lie far higher. Over 8 eV ε₁ often grazes zero, so the plasmon can be many eV wide, and another zero could have counted. Its energy hasn't been tested against measurement.", "The remaining notes are on the crystal's structure and ground state.", "r²SCAN puts the magnetic metals Cr, Fe and Co too low in energy beside many of their compounds, so one that has been made can seem unstable, most of all where that element is among its competing phases.", "r²SCAN can give a metal moments that are too large, or that the real one lacks, and can choose the wrong order."], "values": {"unscreened_plasma_energy_of_free_electrons_eV": 4.86, "least_unscreened_plasma_energy_over_polarisations_eV": 4.14, "polarisation_of_plasmon_and_onset": "across c", "lowest_plasmon_eV": 10.43, "interband_onset_eV": null, "reflectance_percent": {"450 nm": 58, "550 nm": 54, "633 nm": 51, "650 nm": 51}, "permittivity_at_633_nm": {"ε1": 14, "ε2": 23}, "dip_in_reflectance": {"wavelength_nm": 720, "reflectance_percent": 50}, "interband_ε2": {"0.5 eV": 49, "0.75 eV": 31, "1 eV": 27, "1.25 eV": 20, "1.5 eV": 21, "2 eV": 23, "3 eV": 31, "5 eV": 9.4}, "colour_CIELAB": {"L*": 78, "a*": -2, "b*": -4, "C*": 4}, "sunlight_absorbed_by_an_opaque_piece_percent": 42, "daylight_through_a_10_nm_film_percent": 15, "width_of_hyperbolic_range_eV": 0.0, "absorption_of_a_small_sphere_in_water_um2_per_um3": {"400 to 700 nm": 7.4, "700 to 1350 nm": 5.3}, "mean_interband_ε2_from_800_to_2500_nm": 27}, "structure": {"cell": {"a": 2.947, "c": 14.618}, "sites": [["V", "1a", 0, 0, 0], ["V", "2g", 0, 0, 0.2003], ["V", "2g", 0, 0, 0.4005], ["Cr", "2h", 0.5, 0.5, 0.1007], ["Cr", "2h", 0.5, 0.5, 0.3024], ["Fe", "1d", 0.5, 0.5, 0.5]], "relaxed_in": "r²SCAN", "starting_structure": "a calculated one from the Open Quantum Materials Database"}, "ground_state": {"method": "r²SCAN", "program": "dft", "energy_above_hull_meV_per_atom": 14, "magnetic_order": "ferrimagnetic"}, "notes_on_the_results": {"notes": ["The free electrons' plasma energy is 4.86 eV (5.2 across c and 4.1 along c). The plasmon is given for light polarised across c, where the crystal conducts best. That polarisation's ε₁ first rises through zero at 1.20 eV, but with an ε₂ of 21 that is too damped to count as a plasmon. The lowest zero that is sharp, or has little loss, is the plasmon at 10.43 eV.", "Up to 8 eV, the mean ε₂ of the transitions between bands has local peaks of 32 at 2.6 eV and 4.3 at 7.3 eV. For light polarised across c, the ε₂ of the transitions between bands is already over 1 at 0.3 eV, the lowest energy that is looked at, so no onset is given. A clear window, in which it stays under 1 just above the plasmon, is looked for only where the plasmon lies under 5 eV.", "At 633 nm, depending on the polarisation, it reflects 52% across c and 49% along c, a contrast of 3 points.", "The absorption of a small sphere of it in water has no strong, clear peak between 0.5 and 5 eV, but rises to 35 μm² per μm³ by 5 eV. The sphere's plasmon needs ε₁ near −3.5 and a small ε₂."]}, "run_times": {"this_property": ["r²SCAN single point with independent-particle optics (10 atoms, 676 k-points, 91 empty bands, k·p interpolation between the k-points, spin-polarised): 73 min on 4 vCPUs (AMD EPYC)."]}}